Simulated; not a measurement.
{"material": "amorphous SiO₂/largely crystalline HfO₂ with an oxide layer of 75% Rb and 25% Ta", "family": "dipole layers between amorphous silica and largely crystalline hafnia", "design": {"dopant": "Ta", "codopant": "Rb", "share": 75}, "added_cations_1e14_per_cm2": {"Rb": 5.44, "Ta": 1.81}, "method": "Learned potentials made this structure. NEP89 quenched the two films, and PET-MAD relaxed them, and then, with every mass set to 25 u, melted the middle of the stack at 5000 K, held it at 3200 K for 4.5 ps, cooled it to 1400 K in 9 ps and then to 100 K, and relaxed it. r²SCAN at 500 eV (PAW, Γ point, dipole correction) then relaxed it for up to 12 steps, towards 0.12 eV/Å. Atoms tagged 0 stayed where the potentials put them, and those tagged 2 moved as one body. The undoped stacks' and crystalline oxides' values were calculated beforehand in the DFT code, with the same PAW files. A threshold shift is the vacuum step of a blank, which is the same stack with a layer of HfO₂, less this stack's.", "check_against_measurements": "This method missed its check: for six elements, differences between mean shifts were 0.32 V off, where 0.25 was allowed and predicting no change gives 0.44. That supports a large change's direction, and not its size. The other quantities are unchecked. No measured shift was compared for Rb.", "limits": "There is no silicon channel, gate metal or fixed charge, and the layer was put at the interface by hand. The potentials have no explicit long-range electrostatics. PET-MAD's energies favour large dipoles more than r²SCAN's do, so it probably exaggerates differences between layers. The slab's free faces can set its gap. The melt's height is fixed by an assumed volume for each oxide, which the added thickness mostly repeats.", "note": "This is one small glass. Its step scatters from glass to glass by 0.6 to 1.2 V, depending on the layer, so only the mean of many is a prediction. A state's shares are as the DFT code divides it among the atoms, and another division would give other shares.", "zero_of_the_shifts": "The blank only adds HfO₂ to HfO₂, which should shift nothing, yet its vacuum step lies 0.26 ± 0.05 V from that of the stack with no layer, for an unknown cause. So the zero of these shifts is unsure by about that much, and those from the blank were mostly more negative than the measured ones.", "threshold_shift_of_all_cells_V": {"mean": -1.514, "standard_error": 0.102, "cells": 122, "mean_from_the_stack_with_no_layer": -1.242}, "r2SCAN": {"vacuum_step_hafnia_less_silica_eV": -2.481, "slab_gap_eV": 1.801, "highest_filled_state_shares": {"O": 0.94, "Si": 0.04, "Hf": 0.0, "Ta": 0.0, "Rb": 0.01}, "lowest_empty_state_shares": {"O": 0.39, "Si": 0.0, "Hf": 0.61, "Ta": 0.0, "Rb": 0.0}, "threshold_shift_V": 0.961, "largest_force_left_eV_per_angstrom": 0.072, "dopants": {"Rb": {"effective_coordination_number": 5.44, "oxygen_bond_angstrom": 2.963, "share_of_its_oxygens_on_Si": 0.68, "share_of_its_oxygens_on_Hf": 0.36}, "Ta": {"effective_coordination_number": 4.75, "oxygen_bond_angstrom": 1.935, "share_of_its_oxygens_on_Si": 0.1, "share_of_its_oxygens_on_Hf": 0.8}}, "Si_O_Si_bridges": 45, "oxygens_on_one_Si": 6, "O_O_bonds": 0}, "structure_from_the_learned_potentials": {"cell_angstrom": [10.5, 10.5, 30.0], "elements": "O Si O Si O O O Si O O Si Si O O Si Si O Si O Si O O O O O O Si O O Si Si O Si O O O O O O O O O Si O Si Si Si Si O O O O O O O O Si Si O O O O Si Si O O Si O O O O Si O O Hf O Hf O O O O O O O Hf Hf O Hf O O O O O O O O O O O Hf O Hf O O O Hf Hf O Hf O Hf O O O O Hf O O O O O Hf Hf Hf O Hf O Hf O O O O O Hf Hf O Hf Hf Hf O Hf O Hf O O O Ta O Rb Rb O Rb Ta O Rb O O Rb O Rb", "tags": "1001101011100111000101100011100111001000000110010111100010001011001111101211211111111112221221112222222121112221222121212221111122212112222111221111111111111111", "positions_angstrom": [[9.137, 4.292, 13.291], [8.084, 5.656, 6.768], [2.458, 1.23, 7.964], [0.38, 1.464, 11.99], [4.198, 6.117, 10.076], [4.621, 7.228, 5.673], [2.415, 3.062, 10.03], [8.967, 0.831, 7.352], [4.312, 7.285, 12.339], [6.436, 8.592, 11.106], [2.812, 3.374, 11.556], [7.81, 8.662, 6.97], [7.625, 8.585, 8.603], [8.296, 6.974, 10.584], [3.311, 6.384, 11.391], [7.794, 8.464, 10.195], [8.011, 5.58, 8.397], [2.859, 3.557, 5.935], [8.404, 7.239, 6.441], [7.794, 7.841, 14.733], [5.014, 1.647, 7.411], [9.667, 0.57, 15.389], [9.578, 2.295, 11.607], [6.356, 9.006, 6.338], [0.539, 3.223, 8.133], [4.599, 8.04, 8.137], [5.87, 2.528, 11.289], [9.184, 4.553, 10.55], [6.84, 7.454, 13.446], [5.016, 5.669, 6.087], [3.93, 6.607, 8.563], [5.93, 1.041, 11.9], [1.246, 7.369, 9.398], [2.729, 4.967, 11.987], [9.648, 1.973, 6.404], [4.716, 5.544, 7.665], [0.83, 0.504, 10.753], [10.43, 6.488, 9.121], [6.643, 5.344, 6.003], [5.637, 10.237, 8.926], [2.336, 6.854, 8.321], [2.965, 3.714, 7.547], [6.07, 1.26, 8.558], [7.101, 3.426, 11.832], [5.738, 8.164, 12.517], [10.417, 3.417, 6.614], [4.815, 8.59, 6.607], [9.185, 10.362, 14.027], [9.85, 0.458, 8.647], [9.095, 9.422, 10.603], [9.12, 8.728, 14.221], [1.728, 2.404, 12.389], [1.98, 7.229, 10.901], [3.967, 4.629, 5.34], [7.546, 1.38, 7.911], [0.984, 8.976, 9.212], [6.066, 0.482, 13.426], [3.644, 0.997, 6.822], [3.87, 9.921, 6.392], [9.304, 4.615, 6.383], [4.375, 3.046, 11.815], [1.226, 3.705, 5.632], [8.991, 5.858, 9.656], [8.757, 3.716, 11.899], [8.76, 9.914, 6.565], [3.258, 1.998, 5.576], [10.388, 10.049, 9.814], [5.276, 9.524, 13.278], [5.906, 2.44, 9.694], [8.143, 6.45, 15.462], [1.116, 2.41, 17.143], [2.073, 2.758, 8.499], [7.803, 5.04, 17.61], [3.18, 9.054, 22.838], [8.508, 3.69, 18.818], [10.136, 2.031, 19.04], [1.428, 7.94, 23.123], [8.438, 7.666, 21.009], [1.422, 7.214, 20.842], [1.414, 2.164, 20.877], [7.073, 7.788, 18.783], [8.151, 5.226, 20.3], [4.928, 2.492, 21.059], [7.011, 8.55, 15.962], [3.482, 0.928, 20.52], [6.804, 6.71, 17.072], [4.911, 7.73, 20.986], [10.179, 0.027, 24.226], [8.428, 4.124, 24.652], [4.926, 4.124, 24.66], [8.814, 2.571, 17.057], [8.43, 1.318, 24.601], [1.431, 9.378, 24.65], [2.569, 9.824, 20.0], [8.766, 10.416, 17.94], [10.473, 4.596, 19.326], [10.178, 9.054, 22.837], [8.427, 9.376, 24.652], [4.928, 6.567, 24.603], [3.18, 5.274, 24.228], [10.176, 1.277, 22.642], [3.18, 0.023, 24.229], [1.425, 6.568, 24.595], [8.474, 2.494, 20.98], [1.424, 1.32, 24.599], [9.96, 0.993, 20.684], [9.982, 6.264, 20.448], [4.239, 4.076, 17.275], [6.679, 0.025, 24.228], [3.181, 3.804, 22.837], [8.427, 2.688, 23.126], [5.247, 0.176, 19.938], [6.674, 3.805, 22.839], [3.18, 1.277, 22.646], [4.929, 9.375, 24.656], [1.467, 3.154, 18.997], [6.673, 6.528, 22.646], [2.946, 7.342, 18.54], [6.676, 9.056, 22.836], [8.116, 10.462, 20.589], [10.178, 6.526, 22.642], [8.427, 7.94, 23.126], [6.677, 5.273, 24.23], [1.38, 8.752, 18.907], [4.932, 5.121, 20.912], [8.637, 8.969, 19.298], [2.797, 4.822, 19.322], [3.365, 6.507, 20.481], [1.431, 4.126, 24.652], [3.18, 6.527, 22.645], [4.932, 1.318, 24.605], [5.457, 1.368, 14.563], [8.43, 6.565, 24.596], [4.772, 3.831, 19.3], [6.518, 6.493, 20.442], [10.18, 3.802, 22.837], [4.928, 7.937, 23.127], [1.43, 2.688, 23.125], [10.179, 5.274, 24.225], [4.974, 6.614, 16.2], [6.654, 1.386, 20.563], [2.217, 5.87, 16.139], [4.928, 2.687, 23.129], [6.677, 1.279, 22.645], [3.345, 2.242, 19.016], [10.472, 9.689, 20.084], [10.07, 1.117, 17.142], [6.6, 2.808, 19.05], [1.718, 8.387, 14.887], [3.607, 10.03, 10.43], [10.461, 0.329, 13.1], [3.102, 2.653, 15.167], [3.618, 5.879, 17.261], [0.929, 10.02, 17.45], [6.022, 0.36, 17.042], [7.708, 0.296, 13.587], [5.422, 5.865, 18.707], [6.989, 3.76, 14.935], [10.072, 7.5, 18.848], [10.242, 4.762, 15.644]]}, "structure_after_r2SCAN": {"cell_angstrom": [10.5, 10.5, 30.0], "elements": "O Si O Si O O O Si O O Si Si O O Si Si O Si O Si O O O O O O Si O O Si Si O Si O O O O O O O O O Si O Si Si Si Si O O O O O O O O Si Si O O O O Si Si O O Si O O O O Si O O Hf O Hf O O O O O O O Hf Hf O Hf O O O O O O O O O O O Hf O Hf O O O Hf Hf O Hf O Hf O O O O Hf O O O O O Hf Hf Hf O Hf O Hf O O O O O Hf Hf O Hf Hf Hf O Hf O Hf O O O Ta O Rb Rb O Rb Ta O Rb O O Rb O Rb", "tags": "1001101011100111000101100011100111001000000110010111100010001011001111101211211111111112221221112222222121112221222121212221111122212112222111221111111111111111", "positions_angstrom": [[9.143, 4.266, 13.3], [8.084, 5.656, 6.768], [2.458, 1.23, 7.964], [0.347, 1.477, 12.007], [4.2, 6.121, 10.078], [4.621, 7.228, 5.673], [2.402, 3.072, 10.032], [8.967, 0.831, 7.352], [4.323, 7.291, 12.353], [6.451, 8.598, 11.145], [2.804, 3.372, 11.558], [7.81, 8.662, 6.97], [7.625, 8.585, 8.603], [8.284, 6.979, 10.584], [3.319, 6.392, 11.394], [7.787, 8.473, 10.194], [8.011, 5.58, 8.397], [2.859, 3.557, 5.935], [8.404, 7.239, 6.441], [7.78, 7.854, 14.81], [5.014, 1.647, 7.411], [9.708, 0.535, 15.515], [9.546, 2.293, 11.591], [6.356, 9.006, 6.338], [0.539, 3.223, 8.133], [4.599, 8.04, 8.137], [5.874, 2.534, 11.297], [9.185, 4.568, 10.561], [6.82, 7.485, 13.524], [5.016, 5.669, 6.087], [3.93, 6.607, 8.563], [5.987, 1.069, 11.956], [1.247, 7.371, 9.398], [2.748, 4.968, 11.998], [9.648, 1.973, 6.404], [4.716, 5.544, 7.665], [0.799, 0.481, 10.801], [10.43, 6.488, 9.121], [6.643, 5.344, 6.003], [5.637, 10.237, 8.926], [2.336, 6.854, 8.321], [2.965, 3.714, 7.547], [6.07, 1.26, 8.558], [7.088, 3.464, 11.839], [5.742, 8.185, 12.549], [10.417, 3.417, 6.614], [4.815, 8.59, 6.607], [9.171, 10.398, 14.123], [9.85, 0.458, 8.647], [9.09, 9.421, 10.608], [9.094, 8.759, 14.289], [1.701, 2.421, 12.394], [1.984, 7.228, 10.902], [3.967, 4.629, 5.34], [7.546, 1.38, 7.911], [0.984, 8.976, 9.212], [6.048, 0.512, 13.482], [3.644, 0.997, 6.822], [3.87, 9.921, 6.392], [9.304, 4.615, 6.383], [4.363, 3.018, 11.813], [1.226, 3.705, 5.632], [8.987, 5.869, 9.657], [8.748, 3.722, 11.893], [8.76, 9.914, 6.565], [3.258, 1.998, 5.576], [10.381, 10.044, 9.816], [5.281, 9.548, 13.307], [5.907, 2.431, 9.709], [8.147, 6.457, 15.526], [1.144, 2.421, 17.296], [2.073, 2.758, 8.499], [7.893, 5.074, 17.723], [3.198, 9.004, 23.016], [8.54, 3.717, 18.932], [10.156, 2.034, 19.183], [1.446, 7.89, 23.302], [8.455, 7.66, 21.176], [1.439, 7.211, 21.041], [1.425, 2.152, 21.043], [7.132, 7.784, 18.914], [8.169, 5.231, 20.427], [4.956, 2.491, 21.236], [7.02, 8.547, 16.068], [3.514, 0.933, 20.682], [6.845, 6.727, 17.186], [4.932, 7.709, 21.159], [10.197, -0.024, 24.404], [8.445, 4.074, 24.83], [4.944, 4.074, 24.838], [8.832, 2.564, 17.178], [8.448, 1.268, 24.779], [1.448, 9.328, 24.828], [2.603, 9.832, 20.168], [8.8, 10.411, 18.085], [10.503, 4.601, 19.5], [10.196, 9.004, 23.015], [8.445, 9.326, 24.83], [4.946, 6.517, 24.781], [3.198, 5.224, 24.406], [10.193, 1.227, 22.82], [3.198, -0.027, 24.407], [1.443, 6.518, 24.773], [8.504, 2.482, 21.17], [1.442, 1.27, 24.777], [9.996, 1.014, 20.845], [10.002, 6.268, 20.612], [4.248, 4.081, 17.434], [6.696, -0.026, 24.407], [3.199, 3.754, 23.016], [8.444, 2.638, 23.304], [5.277, 0.207, 20.078], [6.692, 3.755, 23.017], [3.198, 1.227, 22.824], [4.947, 9.325, 24.834], [1.487, 3.153, 19.144], [6.691, 6.478, 22.825], [2.975, 7.344, 18.723], [6.694, 9.006, 23.014], [8.139, 10.473, 20.737], [10.196, 6.476, 22.82], [8.445, 7.889, 23.304], [6.695, 5.223, 24.408], [1.405, 8.771, 19.075], [4.955, 5.117, 21.051], [8.668, 8.983, 19.467], [2.825, 4.829, 19.481], [3.379, 6.498, 20.657], [1.449, 4.076, 24.83], [3.197, 6.477, 22.823], [4.95, 1.268, 24.783], [5.389, 1.39, 14.606], [8.447, 6.515, 24.774], [4.803, 3.83, 19.446], [6.545, 6.498, 20.58], [10.197, 3.752, 23.015], [4.946, 7.887, 23.306], [1.448, 2.638, 23.303], [10.197, 5.224, 24.404], [4.994, 6.618, 16.362], [6.684, 1.398, 20.732], [2.24, 5.872, 16.296], [4.945, 2.637, 23.307], [6.695, 1.229, 22.823], [3.361, 2.251, 19.189], [10.499, 9.701, 20.258], [10.088, 1.118, 17.271], [6.644, 2.832, 19.217], [1.517, 8.338, 14.955], [3.635, 10.03, 10.426], [10.412, 0.399, 13.172], [3.096, 2.739, 15.22], [3.636, 5.89, 17.426], [0.963, 10.027, 17.626], [6.077, 0.411, 17.105], [7.684, 0.353, 13.748], [5.492, 5.845, 18.845], [6.97, 3.812, 14.898], [10.113, 7.508, 19.028], [10.247, 4.725, 15.656]]}, "run_times": ["melt and quench of 2 cells with the learned potential PET-MAD, 64 runs (160 atoms): 2,483 to 6,581 s each on 4 vCPUs (AMD EPYC, Intel Xeon).", "r²SCAN relaxation, 122 runs (160 atoms): 119 to 1,539 s each on 16 vCPUs (AMD EPYC, Intel Xeon).", "HSE06 single point, 3 runs (160 atoms): 380 to 467 s each on 16 vCPUs (AMD EPYC)."]}